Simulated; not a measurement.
{"material": "amorphous Al₇₄Y₁₆B₁₀ oxynitride with 49% N", "family": "silicate glasses and oxynitrides", "design": {"base": "Al", "second": "Y", "second_percent": 16, "third": "B", "third_percent": 10, "fourth": null, "fourth_percent": 0, "nitrogen": 49}, "nominal_atomic_percent": {"Al": 33.56, "B": 4.54, "N": 26.78, "O": 27.87, "Y": 7.26}, "method": "The learned potential PET-MAD-S 1.6 cooled 6 melts of about 97 atoms (starting temperature 3600 to 4200 K) at 99 to 110 K/ps, with its pressure corrected to DFT's, to 45% of their starting temperature, and then to 300 K in a few ps. r²SCAN+rVV10 then relaxed each glass's atoms and volume at 0 K. Springs kept the hot anions from pairing. So fast a quench leaves more disorder than a real glass has, and the composition may really crystallise or unmix. VASP then calculated the cells in r²SCAN+rVV10 at one k-point, without spin. A cell counts as relaxed if no force is over 0.15 eV/Å. A learned potential proposes how the ions follow a strain or a field, and directions in which it slides are pinned. That can leave one cell's modulus a fifth too high. The moduli are Voigt's averages, an upper bound. Neighbours are counted within 1.32 times the cation's usual distance to its three nearest anions, and their means are over the cations. The mean bond length averages each kind of bond's median. The formation energy is from the elements' crystals and molecules, whose runs had their own cutoff and k-meshes, with no correction. The electrons' responses are plain r²SCAN's. The spectrum is of independent electrons on a finer mesh, with the empty bands raised by HSE06's shift. Tauc's line is fitted where α is 30,000 to 200,000 per cm, and no gap is given where it ends well below the cells' lowest transitions. The index is at 633 nm, from ε∞ in a finite field, with that spectrum's dispersion.", "check_against_measurements": {"summary": "Against measurements on dense films and bulk glasses of oxides and oxynitrides, this method's mean error, and its root-mean-square error in a change, were: density 1% low and 5% (45 cases); Young's modulus 18% low and 21% (29 cases); index 1% high and 3% (34 cases); dielectric constant κ 3% low and 37% (76 cases); Tauc gap 13% low and 23% (31 cases, and 1 with no value). Over amorphous materials of all sorts, they were 1% high and 2% for 50 bond lengths, and 1% high and 13% for 53 coordination numbers. No formation energy or thermal conductivity was compared.", "properties": {"density": {"bar": "met", "least_change_taken_as_resolved": "12%"}, "Young's modulus": {"bar": "missed, with an error in a change of 21% (23% among films), against a bar of 11% and 64% for predicting no change", "least_change_taken_as_resolved": "26%"}, "refractive index": {"bar": "missed, with an error in a change of 4.1% among films, against a bar of 3.5% and 19% for predicting no change", "least_change_taken_as_resolved": "7%"}, "dielectric constant κ": {"bar": "missed, with an error in a change of 37% (45% among films), against a bar of 15% and 90% for predicting no change", "least_change_taken_as_resolved": "57%"}, "Tauc gap": {"bar": "missed, with an error in a change of 23%, against a bar of 9% and 39% for predicting no change", "least_change_taken_as_resolved": "26%"}, "mean bond length": {"bar": "missed, with an error in a change of 2.7% among films, against a bar of 2% and 22% for predicting no change", "least_change_taken_as_resolved": "4%"}, "mean coordination number": {"bar": "missed, with an error in a change of 13% (15% among films), against a bar of 10% and 69% for predicting no change", "least_change_taken_as_resolved": "17%"}}}, "caution": "Some of these results are doubtful; see the notes after them.", "density_g_per_cm3": {"mean": 3.414, "standard_error": 0.05, "cells": 6}, "youngs_modulus_gpa": {"mean": 154.259, "standard_error": 10.142, "cells": 6}, "refractive_index": {"mean": 1.947, "standard_error": 0.011, "cells": 4}, "static_dielectric_constant": {"mean": 10.846, "standard_error": 0.521, "cells": 4}, "tauc_gap_ev": {"mean": 4.285, "standard_error": 0.141, "cells": 4}, "mean_coordination": {"mean": 4.322, "standard_error": 0.05, "cells": 6}, "mean_bond_length_angstrom": {"mean": 1.933, "standard_error": 0.005, "cells": 6}, "formation_energy_ev_per_atom": {"mean": -2.288, "standard_error": 0.012, "cells": 6}, "reuss_lower_bound_on_youngs_modulus_gpa": 139.839, "neighbours": {"Al": {"N": {"number": 2.224, "median_distance_angstrom": 1.869}, "O": {"number": 1.898, "median_distance_angstrom": 1.802}}, "B": {"N": {"number": 2.308, "median_distance_angstrom": 1.439}, "O": {"number": 0.5, "median_distance_angstrom": 1.438}}, "N": {"Al": {"number": 2.795, "median_distance_angstrom": 1.869}, "B": {"number": 0.385, "median_distance_angstrom": 1.439}, "Y": {"number": 0.75, "median_distance_angstrom": 2.404}}, "O": {"Al": {"number": 2.296, "median_distance_angstrom": 1.802}, "B": {"number": 0.08, "median_distance_angstrom": 1.438}, "Y": {"number": 0.883, "median_distance_angstrom": 2.335}}, "Y": {"N": {"number": 2.786, "median_distance_angstrom": 2.404}, "O": {"number": 3.405, "median_distance_angstrom": 2.335}}}, "spectrum": {"note": "Near and below the gap it includes the defect states that so fast a quench leaves.", "photon_energy_ev": [3.3, 3.8, 4.3, 4.8, 5.3, 5.8, 6.3, 6.8, 7.3], "epsilon_2": [0.0, 0.025, 0.046, 0.208, 0.491, 0.971, 1.607, 2.295, 2.779]}, "notes_on_the_results": {"known_limit": "Over the 6 cells of amorphous Al₇₄Y₁₆B₁₀ oxynitride with 49% N, 5 of the 26 B atoms have only two neighbours. The learned potential's fast quench often leaves such atoms, so boron's coordination here, and the properties that depend on it, needn't be a real glass's.", "remarks": ["HSE06's highest filled and lowest empty levels at Γ, which may be a defect's, lie 4.07, 3.85, 3.48, 3.75 eV apart in the cells. It puts the six levels on each side of the gap 0.91 eV further apart, on average, than r²SCAN does.", "Tauc's line is fitted to the cells' mean r²SCAN spectrum of independent electrons, raised by that much, where α is 30,000 to 200,000 cm⁻¹. α first reaches 10,000 cm⁻¹ at 4.45 eV and 100,000 cm⁻¹ at 5.60 eV.", "The cells' own indices are 1.943, 1.940, 1.979, 1.927, and those cells' mean density is 3.467 g/cm³."]}, "run_times": ["melt and quench on the learned potential PET-MAD-S 1.6 (with VASP's single points, to correct its pressure), 6 runs (97 atoms): 5,941 to 8,446 s each on 4 vCPUs (AMD EPYC).", "r²SCAN+rVV10 relaxation in VASP, 6 runs (97 atoms): 271 to 492 s each on 16 vCPUs (AMD EPYC).", "r²SCAN response to a field in VASP, 4 runs (97 atoms): 723 to 1,318 s each on 16 vCPUs (AMD EPYC, Intel Xeon).", "r²SCAN+rVV10 force constants in VASP, 4 runs (97 atoms): 376 to 668 s each on 16 vCPUs (AMD EPYC, Intel Xeon).", "r²SCAN+rVV10 elastic constants in VASP, 6 runs (97 atoms): 492 to 948 s each on 16 vCPUs (AMD EPYC, Intel Xeon).", "HSE06 levels in VASP, 4 runs (97 atoms): 125 to 189 s each on 16 vCPUs (AMD EPYC, Intel Xeon).", "r²SCAN optical spectrum in VASP, 4 runs (97 atoms): 382 to 626 s each on 16 vCPUs (AMD EPYC)."]}